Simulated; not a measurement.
{"formula": "V3Sn", "space_group": "Pm-3n", "property": "relaxed structure and ground state", "method": {"name": "optB88-vdW", "program": "VASP 6.6.1", "in_general": "The crystal is relaxed with density functional theory in VASP, a plane-wave PAW code, using optB88-vdW, a nonlocal van der Waals functional, with spin. DFT starts from a learned potential's guess (PET-MAD or PET-OMat) where that lies near the starting structure, and from the starting structure too where the guess goes far. A few collinear magnetic orders are tried wherever a moment survives, and the relaxation keeps the starting symmetry unless such an order lowers it. All this is at 0 K, for perfectly ordered crystals, without zero-point energy, spin–orbit coupling or a Hubbard U. VASP gives the energies, forces and stresses, and our own optimiser moves the atoms and the cell, with the stress corrected for the finite cutoff."}, "structure": {"cell": {"a": 4.947}, "sites": [["V", "6c", 0.25, 0, 0.5], ["Sn", "2a", 0, 0, 0]], "relaxed_in": "optB88-vdW", "starting_structure": "a measured one from the Crystallography Open Database", "before_relaxation": {"space_group": "Pm-3n", "cell": {"a": 4.97}, "sites": [["V", "6c", 0.25, 0, 0.5], ["Sn", "2a", 0, 0, 0]]}}, "values": {"volume_Å3_per_atom": 15.13, "density_g_per_cm3": 7.45, "formation_energy_eV_per_atom": -0.039, "band_gap_eV": 0.0, "magnetic_order": "none"}, "measured": ["Measured at an unlisted temperature: a = 4.970 Å (Kanematsu, Transactions of the Japan Institute of Metals, 1986; COD 1540204). The relaxed volume is 1.4% smaller."], "notes_on_the_results": {"notes": ["Relaxed V₃Sn: space group Pm-3n, 8 atoms in the primitive cell, 15.13 Å³ per atom, 7.45 g/cm³", "Neighbours: V has 10 V (2 at 2.47 and 8 at 3.03 Å) and 4 Sn at 2.77 Å. Sn has 12 V at 2.77 Å [icosahedron].", "Formation energy: −0.039 eV per atom, from bcc V (space group Im-3m) and grey Sn (space group Fd-3m).", "Magnetism: no moments. No lower state came from starting with parallel or opposed spins. The first, coarse run had moments, which died in the relaxation.", "Band gap (optB88-vdW): none, so it is a metal. The density of states at the Fermi level, averaged over about 0.1 eV, is 1.80 per eV per atom."]}, "run_times": {"this_calculation": ["VASP, optB88-vdW single point, 8 runs (8 atoms): from 36 s (256 k-points, light settings) to 2.5 min (256 k-points, spin-polarised, light settings) on 16 vCPUs, summing to 11 min.", "VASP, optB88-vdW single point, 3 runs (16 atoms, 128 k-points, spin-polarised, light settings): 4.9 to 9.1 min each on 32 vCPUs (AMD EPYC), summing to 21 min.", "The learned potential PET-OMat, finite-difference Hessian to precondition DFT's relaxation, 2 runs (8 atoms): 10 to 14 s each on 4 vCPUs (AMD EPYC).", "VASP, optB88-vdW relaxation, 2 runs (8 atoms, 256 k-points, spin-polarised, 3 steps): 3.6 to 3.7 min each on 16 vCPUs (AMD EPYC).", "VASP, optB88-vdW single point with band energies (8 atoms, 500 k-points, bands at 44 k-points): 95 s on 16 vCPUs (AMD EPYC).", "Together these used 16 vCPU-hours."]}}